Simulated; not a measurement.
{"series": "A molecule breaks one of its bonds on a bare surface (the etchant: COF₂)", "what_changes": "the surface and its site", "about": "These values are gathered from the members' own records, and the series may have further members that aren't given here. A pair of members is compared in the methods that have both. The methods disagree on it if two put it in opposite orders, each by more than any stated margin, and it's otherwise too close to tell if one is within that margin. Signs are counted likewise. A percentage is null where the mean size is within the margin. Agreement between methods doesn't show that they're right.", "quantities": [{"quantity": "the barrier from the lowest earlier minimum on the surface to the saddle, in eV"}, {"quantity": "the largest rise on the whole way from the reactants to the products, any desorption included, in eV"}, {"quantity": "the saddle's energy from the gas, in eV"}, {"quantity": "the adsorption energy, in eV", "methods_and_checks": ["Plane-wave PAW DFT on slabs in the DFT code, with no zero-point terms. A learned potential proposed the structures, r²SCAN+rVV10 converged them, and any other method is a single point on those. This sort of step hasn't been checked against measurements. Where 17 saddles from the same search were set against experiments, mostly for small molecules on silicon and metals, r²SCAN+rVV10's energy from the gas was off by 0.38 eV on average (70% of their mean size), and too low in 16. RPBE has no dispersion term, so can put a state that dispersion binds, as it does a large adsorbed molecule, far too high. The methods' agreement is therefore also counted without it."], "members": [{"member": "bare 4H-SiC(11-20)", "note": "Its own record lists a doubt.", "r²SCAN+rVV10": -0.38, "HSE06-D3(BJ)": -0.34, "rev-vdW-DF2": -0.3, "RPBE": 0.14}, {"member": "bare Cu₂O(111)", "note": "Its own record lists a doubt. Its path starts from an adduct with the surface, whose forming wasn't followed. It counts from a form of the surface 0.12 eV below the prepared one. The gas can also bind as an adduct, at -0.86 eV in r²SCAN+rVV10.", "r²SCAN+rVV10": -0.54}, {"member": "bare GaP(110)", "r²SCAN+rVV10": -0.57, "HSE06-D3(BJ)": -0.5, "rev-vdW-DF2": -0.4, "RPBE": 0.1, "ωB97M-V": -0.57}, {"member": "bare InAs(110)", "note": "Its own record lists a doubt. Its path starts from an adduct with the surface, whose forming wasn't followed.", "r²SCAN+rVV10": -0.5, "HSE06-D3(BJ)": -0.44, "rev-vdW-DF2": -0.34, "RPBE": 0.06, "ωB97M-V": -0.51}, {"member": "bare InP(110)", "r²SCAN+rVV10": -0.56, "HSE06-D3(BJ)": -0.5, "rev-vdW-DF2": -0.4, "RPBE": 0.04, "ωB97M-V": -0.57}, {"member": "bare NiO(100)", "note": "Its path starts from an adduct with the surface, whose forming wasn't followed."}, {"member": "bare Si(100), with buckled dimers (p(2×2))", "note": "Its lowest adsorbed state is an adduct, at -1.61 eV in r²SCAN+rVV10. Its path starts from an adduct with the surface, whose forming wasn't followed."}, {"member": "bare Si(111), with adatoms and rest atoms (2×2)", "note": "Its own record lists a doubt. Its path starts from an adduct with the surface, whose forming wasn't followed. Its path starts after some of the surface's atoms have changed their bonds, whose barrier wasn't calculated.", "r²SCAN+rVV10": -0.27, "HSE06-D3(BJ)": -0.26, "rev-vdW-DF2": -0.23, "RPBE": 0.05}, {"member": "bare amorphous HfO₂", "note": "Its own record lists a doubt.", "r²SCAN+rVV10": -1.18, "HSE06-D3(BJ)": -1.0, "rev-vdW-DF2": -0.91, "RPBE": -0.08, "ωB97M-V": -1.18}, {"member": "bare anatase TiO₂(001)", "note": "Its own record lists a doubt. Its path starts from an adduct with the surface, whose forming wasn't followed. Its path starts after some of the surface's atoms have changed their bonds, whose barrier wasn't calculated. The gas can also bind as an adduct, at -2.53 eV in r²SCAN+rVV10.", "r²SCAN+rVV10": -0.35}, {"member": "bare monoclinic HfO₂(-111)", "r²SCAN+rVV10": -0.85, "HSE06-D3(BJ)": -0.7, "rev-vdW-DF2": -0.64, "RPBE": 0.03, "ωB97M-V": -0.84}, {"member": "bare monoclinic HfO₂(001)", "note": "Its own record lists a doubt. Its path starts after some of the surface's atoms have changed their bonds, whose barrier wasn't calculated.", "r²SCAN+rVV10": -0.93, "HSE06-D3(BJ)": -0.77, "rev-vdW-DF2": -0.68, "RPBE": -0.01, "ωB97M-V": -0.92}, {"member": "bare monoclinic WO₃(001)", "note": "Its own record lists a doubt.", "r²SCAN+rVV10": -0.81, "HSE06-D3(BJ)": -0.64, "rev-vdW-DF2": -0.58, "RPBE": 0.15, "ωB97M-V": -0.77}, {"member": "bare monoclinic ZrO₂(001)", "note": "Its own record lists a doubt. Its path starts after some of the surface's atoms have changed their bonds, whose barrier wasn't calculated.", "r²SCAN+rVV10": -0.71, "HSE06-D3(BJ)": -0.56, "rev-vdW-DF2": -0.49, "RPBE": 0.14, "ωB97M-V": -0.7}, {"member": "bare rutile TiO₂(110)", "note": "Its own record lists a doubt.", "r²SCAN+rVV10": -0.75, "HSE06-D3(BJ)": -0.66, "rev-vdW-DF2": -0.57, "RPBE": 0.03, "ωB97M-V": -0.74}, {"member": "bare zinc-blende ZnS(110)", "note": "Its own record lists a doubt.", "r²SCAN+rVV10": -0.58, "HSE06-D3(BJ)": -0.49, "rev-vdW-DF2": -0.41, "RPBE": 0.08, "ωB97M-V": -0.57}], "agreement": {"margin": 0.03, "all methods but RPBE": {"on_each_member's_sign": {"agree": 12, "disagree": 0}, "on_each_pair's_order": {"agree": 62, "disagree": 0, "too_close_to_tell": 4}}, "all methods": {"on_each_member's_sign": {"agree": 1, "disagree": 8, "too_close_to_tell": 3}, "on_each_pair's_order": {"agree": 34, "disagree": 14, "too_close_to_tell": 18}}, "HSE06-D3(BJ) against r²SCAN+rVV10": {"on_each_member's_sign": {"agree": 12, "disagree": 0}, "on_each_pair's_order": {"agree": 62, "disagree": 0, "too_close_to_tell": 4}, "mean_difference": 0.102, "mean_absolute_difference_as_percent_of_the_mean_size": 15.2, "mean_absolute_difference_in_changes_between_members_as_percent_of_their_mean_size": 22.9}, "rev-vdW-DF2 against r²SCAN+rVV10": {"on_each_member's_sign": {"agree": 12, "disagree": 0}, "on_each_pair's_order": {"agree": 62, "disagree": 0, "too_close_to_tell": 4}, "mean_difference": 0.178, "mean_absolute_difference_as_percent_of_the_mean_size": 26.5, "mean_absolute_difference_in_changes_between_members_as_percent_of_their_mean_size": 25.8}, "ωB97M-V against r²SCAN+rVV10": {"on_each_member's_sign": {"agree": 10, "disagree": 0}, "on_each_pair's_order": {"agree": 41, "disagree": 0, "too_close_to_tell": 4}, "mean_difference": 0.007, "mean_absolute_difference_as_percent_of_the_mean_size": 1.5, "mean_absolute_difference_in_changes_between_members_as_percent_of_their_mean_size": 6.2}, "RPBE against r²SCAN+rVV10": {"on_each_member's_sign": {"agree": 1, "disagree": 8, "too_close_to_tell": 3}, "on_each_pair's_order": {"agree": 34, "disagree": 14, "too_close_to_tell": 18}, "mean_difference": 0.735, "mean_absolute_difference_as_percent_of_the_mean_size": 109.0, "mean_absolute_difference_in_changes_between_members_as_percent_of_their_mean_size": 88.7}}}, {"quantity": "the reaction energy, in eV", "methods_and_checks": ["Plane-wave PAW DFT on slabs in the DFT code, with no zero-point terms. A learned potential proposed the structures, r²SCAN+rVV10 converged them, and any other method is a single point on those. This sort of step hasn't been checked against measurements. Where 17 saddles from the same search were set against experiments, mostly for small molecules on silicon and metals, r²SCAN+rVV10's energy from the gas was off by 0.38 eV on average (70% of their mean size), and too low in 16. RPBE has no dispersion term, so can put a state that dispersion binds, as it does a large adsorbed molecule, far too high. The methods' agreement is therefore also counted without it. A member's note names its product. In a plain one just one of the gas's bonds has parted, no halogen has taken the site of one of the surface's anions, and no two of those have bonded. A product that has reacted further can lie far lower, and so doesn't compare with plain ones."], "members": [{"member": "bare 4H-SiC(11-20)", "note": "Its own record lists a doubt. Its path ends as CO (on 1 C) + 2 F (each on 1 Si). It's to the lowest product found, which is at another bond or site than the path. The path's own is -5.03 eV in r²SCAN+rVV10. The lowest product found with no other bond of the gas parted is COF (on 1 C and 1 Si) + F (on 1 Si).", "r²SCAN+rVV10": -5.17, "HSE06-D3(BJ)": -5.01, "rev-vdW-DF2": -4.85, "RPBE": -3.98}, {"member": "bare Cu₂O(111)", "note": "Its own record lists a doubt. Its path starts from an adduct with the surface, whose forming wasn't followed. It counts from a form of the surface 0.12 eV below the prepared one. Its path ends as COF (on 1 Cu and 1 O) + F (on 2 Cu), with the surface's Cu64–Cu91 formed, and Cu79–Cu82, Cu79–Cu89, Cu84–O96 and Cu91–O96 parted.", "r²SCAN+rVV10": -1.97, "HSE06-D3(BJ)": -1.44, "rev-vdW-DF2": -1.6, "RPBE": -1.09}, {"member": "bare GaP(110)", "note": "Its path ends as COF (on 1 P) + F (on 1 Ga). It's to the lowest product found, which is at another bond or site than the path. The lowest product found with no other bond of the gas parted is another form of COF (on 1 P) + F (on 1 Ga).", "r²SCAN+rVV10": -1.58, "HSE06-D3(BJ)": -1.43, "rev-vdW-DF2": -1.46, "RPBE": -0.84, "ωB97M-V": -1.55}, {"member": "bare InAs(110)", "note": "Its own record lists a doubt. Its path starts from an adduct with the surface, whose forming wasn't followed. Its path ends as COF (on 1 As) + F (on 1 In).", "r²SCAN+rVV10": -1.0, "HSE06-D3(BJ)": -0.86, "rev-vdW-DF2": -0.93, "RPBE": -0.47, "ωB97M-V": -0.99}, {"member": "bare InP(110)", "note": "Its path ends as COF (on 1 P) + F (on 1 In). It's to the lowest product found, which is at another bond or site than the path. The path's own is -1.10 eV in r²SCAN+rVV10. The lowest product found with no other bond of the gas parted is another form of COF (on 1 P) + F (on 1 In).", "r²SCAN+rVV10": -1.35, "HSE06-D3(BJ)": -1.19, "rev-vdW-DF2": -1.26, "RPBE": -0.74, "ωB97M-V": -1.33}, {"member": "bare NiO(100)", "note": "Its own record lists a doubt. Its path starts from an adduct with the surface, whose forming wasn't followed. Its path ends as COF (on 1 Ni and 1 O) + F (on 2 Ni), with the surface's Ni33–O81 parted. It's to the lowest product found, which is at another bond or site than the path. The path's own is -0.54 eV in r²SCAN+rVV10. The lowest product also has O49–Ni65, Ni65–O81 and Ni65–O93 parted, which its energy includes. The lowest product found with no other bond of the gas parted is another form of COF (on 1 Ni and 1 O) + F (on 2 Ni).", "r²SCAN+rVV10": -0.7, "HSE06-D3(BJ)": -0.45, "rev-vdW-DF2": -0.8, "RPBE": -0.13, "ωB97M-V": -0.39}, {"member": "bare Si(100), with buckled dimers (p(2×2))", "note": "Its own record lists a doubt. Its path starts from an adduct with the surface, whose forming wasn't followed. Its path ends as COF (on 2 Si) + F (on 1 Si). It's to the lowest product found, which is at another bond or site than the path. The path's own is -3.12 eV in r²SCAN+rVV10. The lowest product found with no other bond of the gas parted is COF (on 1 Si) + F (on 1 Si).", "r²SCAN+rVV10": -3.46, "HSE06-D3(BJ)": -3.27, "rev-vdW-DF2": -3.25, "RPBE": -2.82}, {"member": "bare Si(111), with adatoms and rest atoms (2×2)", "note": "Its own record lists a doubt. Its path starts from an adduct with the surface, whose forming wasn't followed. Its path starts after some of the surface's atoms have changed their bonds, whose barrier wasn't calculated. Its path ends as COF (on 1 Si) + F (on 1 Si).", "r²SCAN+rVV10": -3.38, "HSE06-D3(BJ)": -3.33, "rev-vdW-DF2": -3.17, "RPBE": -2.78}, {"member": "bare amorphous HfO₂", "note": "Its own record lists a doubt. Its path ends as COF (on 1 Hf and 1 O) + F (on 2 Hf), with the surface's O72–Hf79 formed, and Hf55–O72 and O72–Hf74 parted, where F96 has taken O72's site. It's to the lowest product found, which is at another bond or site than the path. The path's own is -2.99 eV in r²SCAN+rVV10. The lowest product also has Hf64–O82 parted, which its energy includes. The lowest product found with no other bond of the gas parted, no halogen in an anion's site and no new bond between anions is COF (on 1 Hf and 1 O) + F (on 1 Hf).", "r²SCAN+rVV10": -3.92, "HSE06-D3(BJ)": -3.84, "rev-vdW-DF2": -3.5, "RPBE": -2.65, "ωB97M-V": -3.94}, {"member": "bare anatase TiO₂(001)", "note": "Its own record lists a doubt. Its path starts from an adduct with the surface, whose forming wasn't followed. Its path starts after some of the surface's atoms have changed their bonds, whose barrier wasn't calculated. Its path ends as COF (on 1 O and 1 Ti) + F (on 1 Ti). It's to the lowest product found, which is at another bond or site than the path. The path's own is -3.08 eV in r²SCAN+rVV10. The lowest product also has Ti96–O103 and Ti98–O108 parted, which its energy includes. The lowest product found with no other bond of the gas parted is another form of COF (on 1 O and 1 Ti) + F (on 1 Ti).", "r²SCAN+rVV10": -3.77, "HSE06-D3(BJ)": -3.97, "rev-vdW-DF2": -3.4, "RPBE": -3.02, "ωB97M-V": -3.8}, {"member": "bare monoclinic HfO₂(-111)", "note": "Its path ends as COF (on 1 Hf and 1 O) + F (on 1 Hf). It's to the lowest product found, which is at another bond or site than the path. The path's own is -3.14 eV in r²SCAN+rVV10. The lowest product found with no other bond of the gas parted is COF (on 1 Hf and 1 O) + F (on 3 Hf).", "r²SCAN+rVV10": -3.27, "HSE06-D3(BJ)": -3.05, "rev-vdW-DF2": -2.85, "RPBE": -1.94, "ωB97M-V": -3.3}, {"member": "bare monoclinic HfO₂(001)", "note": "Its own record lists a doubt. Its path starts after some of the surface's atoms have changed their bonds, whose barrier wasn't calculated. Its path ends as COF (on 1 Hf and 1 O) + F (on 2 Hf), with the surface's Hf86–O89 formed, and Hf88–O89 parted. It's to the lowest product found, which is at another bond or site than the path. The path's own is -3.68 eV in r²SCAN+rVV10. The lowest product also has Hf81–O89 parted, which its energy includes. The lowest product found with no other bond of the gas parted is COF (on 2 Hf and 2 O) + F (on 2 Hf).", "r²SCAN+rVV10": -4.61, "HSE06-D3(BJ)": -4.57, "rev-vdW-DF2": -3.98, "RPBE": -2.78, "ωB97M-V": -4.68}, {"member": "bare monoclinic WO₃(001)", "note": "Its own record lists a doubt. Its path ends as COF (on 1 O) + F (on 1 W). It's to the lowest product found, which is at another bond or site than the path. The path's own is -0.70 eV in r²SCAN+rVV10. The lowest product found with no other bond of the gas parted is COF (on 1 O and 1 W) + F (on 1 W).", "r²SCAN+rVV10": -1.4, "HSE06-D3(BJ)": -0.71, "rev-vdW-DF2": -1.06, "RPBE": 0.24, "ωB97M-V": -1.2}, {"member": "bare monoclinic ZrO₂(001)", "note": "Its own record lists a doubt. Its path starts after some of the surface's atoms have changed their bonds, whose barrier wasn't calculated. Its path ends as COF (on 1 O and 1 Zr) + F (on 2 Zr), with the surface's Zr58–O79 and Zr86–O89 formed, and Zr88–O89 parted. It's to the lowest product found, which is at another bond or site than the path. The path's own is -3.76 eV in r²SCAN+rVV10. The lowest product also has Zr81–O89 parted, which its energy includes. The lowest product found with no other bond of the gas parted is COF (on 2 O and 2 Zr) + F (on 2 Zr).", "r²SCAN+rVV10": -4.41, "HSE06-D3(BJ)": -4.47, "rev-vdW-DF2": -3.86, "RPBE": -2.64, "ωB97M-V": -4.58}, {"member": "bare rutile TiO₂(110)", "note": "Its own record lists a doubt. Its path ends as COF (on 1 O) + F (on 1 Ti). It's to the lowest product found, which is at another bond or site than the path. The path's own is -1.85 eV in r²SCAN+rVV10. The lowest product found with no other bond of the gas parted is COF (on 1 O and 1 Ti) + F (on 1 Ti).", "r²SCAN+rVV10": -2.49, "HSE06-D3(BJ)": -2.39, "rev-vdW-DF2": -2.21, "RPBE": -1.34, "ωB97M-V": -2.52}, {"member": "bare tetragonal SrTiO₃(001), SrO-ended", "note": "Its own record lists a doubt. Its path ends as COF (on 1 O and 2 Sr) + F (on 3 Sr and 1 Ti), with the surface's Ti57–O89, Sr83–O89 and Sr86–O89 parted, where F99 has taken O89's site. That has reacted further, for -4.07 eV in r²SCAN+rVV10, and the value is to the lowest product found that hasn't. The lowest product also has Ti61–O93, Sr82–O93 and Sr87–O93 parted, which its energy includes. The lowest product found with no other bond of the gas parted, no halogen in an anion's site and no new bond between anions is COF (on 1 O and 3 Sr) + F (on 2 Sr).", "r²SCAN+rVV10": -3.52, "HSE06-D3(BJ)": -3.47, "rev-vdW-DF2": -3.36, "RPBE": -3.14, "ωB97M-V": -3.42}, {"member": "bare tetragonal SrTiO₃(001), TiO₂-ended", "note": "Its own record lists a doubt. Its path ends as COF (on 1 O and 1 Ti) + F (on 1 Ti). It's to the lowest product found, which is at another bond or site than the path. The path's own is -2.99 eV in r²SCAN+rVV10. The lowest product found with no other bond of the gas parted is another form of COF (on 1 O and 1 Ti) + F (on 1 Ti).", "r²SCAN+rVV10": -3.18, "HSE06-D3(BJ)": -3.19, "rev-vdW-DF2": -2.9, "RPBE": -2.35, "ωB97M-V": -3.25}, {"member": "bare zinc-blende ZnS(110)", "note": "Its own record lists a doubt. Its path ends as COF (on 1 S) + F (on 1 Zn).", "r²SCAN+rVV10": -0.01, "HSE06-D3(BJ)": 0.16, "rev-vdW-DF2": 0.01, "RPBE": 0.62, "ωB97M-V": 0.05}], "agreement": {"margin": 0.03, "all methods but RPBE": {"on_each_member's_sign": {"agree": 17, "disagree": 0, "too_close_to_tell": 1}, "on_each_pair's_order": {"agree": 147, "disagree": 5, "too_close_to_tell": 1}}, "all methods": {"on_each_member's_sign": {"agree": 16, "disagree": 1, "too_close_to_tell": 1}, "on_each_pair's_order": {"agree": 133, "disagree": 17, "too_close_to_tell": 3}}, "HSE06-D3(BJ) against r²SCAN+rVV10": {"on_each_member's_sign": {"agree": 17, "disagree": 0, "too_close_to_tell": 1}, "on_each_pair's_order": {"agree": 147, "disagree": 5, "too_close_to_tell": 1}, "mean_difference": 0.151, "mean_absolute_difference_as_percent_of_the_mean_size": 6.6, "mean_absolute_difference_in_changes_between_members_as_percent_of_their_mean_size": 12.1}, "rev-vdW-DF2 against r²SCAN+rVV10": {"on_each_member's_sign": {"agree": 17, "disagree": 0, "too_close_to_tell": 1}, "on_each_pair's_order": {"agree": 151, "disagree": 2}, "mean_difference": 0.264, "mean_absolute_difference_as_percent_of_the_mean_size": 10.1, "mean_absolute_difference_in_changes_between_members_as_percent_of_their_mean_size": 12.6}, "ωB97M-V against r²SCAN+rVV10": {"on_each_member's_sign": {"agree": 13, "disagree": 0, "too_close_to_tell": 1}, "on_each_pair's_order": {"agree": 90, "disagree": 1}, "mean_difference": 0.0221, "mean_absolute_difference_as_percent_of_the_mean_size": 3.3, "mean_absolute_difference_in_changes_between_members_as_percent_of_their_mean_size": 7.4}, "RPBE against r²SCAN+rVV10": {"on_each_member's_sign": {"agree": 16, "disagree": 1, "too_close_to_tell": 1}, "on_each_pair's_order": {"agree": 135, "disagree": 16, "too_close_to_tell": 2}, "mean_difference": 0.963, "mean_absolute_difference_as_percent_of_the_mean_size": 35.3, "mean_absolute_difference_in_changes_between_members_as_percent_of_their_mean_size": 29.6}}}]}